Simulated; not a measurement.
{"formula": "Ba2SbO2SBr", "space_group": "P2_1/m", "property": "effective masses", "method": {"name": "r²SCAN+rVV10 without spin–orbit coupling or phonons, as the bare bands' conductivity masses, averaged over each edge's carriers at 300 K", "program": "The DFT code and BoltzTraP2 26.3.1", "known_error": "In our tests against HSE06 with spin–orbit coupling, r²SCAN's mean masses were 8% off for the electrons of 12 semiconductors and 13% off for the holes of nine, which were mostly too light."}, "notes": ["A carrier's mass is the harmonic mean over directions.", "The distance to the next band is the least at one k-point, among the states within 0.1 eV of the edge.", "Coordinates of k are in the reciprocal axes of the conventional cell.", "The remaining notes are on the crystal's structure and ground state.", "The gap in r²SCAN+rVV10 is typically 20 to 30% too narrow, by our tests."], "caution": "Some of these results are doubtful; see the notes after them.", "values": {"electron_mass_mₑ": 1.1, "electron_masses_by_direction_mₑ": {"along b": 0.7, "normal to the ab plane": 0.88, "along a": 7.9}, "electron_density_of_states_mass_mₑ": 1.4, "effective_density_of_conduction_states_at_300_K_per_cm3": 4.4e+19, "conduction_bottom_at": "Γ", "distance_to_the_next_conduction_band_eV": 0.79, "hole_mass_mₑ": 2.5, "hole_masses_by_direction_mₑ": {"at 20° from [10−1]": 1.9, "along b": 2.5, "at 19° from [101]": 3.6}, "hole_density_of_states_mass_mₑ": 4.9, "effective_density_of_valence_states_at_300_K_per_cm3": 2.7e+20, "valence_top_at": "near k = (0, 0.13, 0.5)", "distance_to_the_next_valence_band_eV": 0.06}, "structure": {"cell": {"a": 7.712, "b": 5.961, "c": 7.825, "beta": 92.65}, "sites": [["Ba", "2e", 0.0778, 0.25, 0.3276], ["Ba", "2e", 0.3224, 0.25, 0.8232], ["Sb", "2e", 0.6385, 0.25, 0.4753], ["O", "4f", 0.2016, 0.5103, 0.5769], ["S", "2e", 0.478, 0.25, 0.1995], ["Br", "2e", 0.8896, 0.25, 0.8948]], "relaxed_in": "r²SCAN+rVV10", "starting_structure": "a calculated one from the Open Quantum Materials Database"}, "ground_state": {"method": "r²SCAN+rVV10", "program": "dft", "energy_above_hull_meV_per_atom": 11, "magnetic_order": "none"}, "notes_on_the_results": {"notes": ["HSE06 puts the valence top at zone-boundary point k = (0, 0, 0.5), so the holes' masses may differ from these."]}, "run_times": {"this_property": ["r²SCAN+rVV10 single point with band energies, 6 runs (14 atoms, 32 k-points): from 10 s (bands at 50 k-points) to 55 s (bands at 320 k-points) on 16 vCPUs, summing to 2.6 min.", "r²SCAN+rVV10 single point with band energies (14 atoms, 32 k-points, bands at 1 k-point): 23 s on 4 vCPUs (Intel Xeon).", "BoltzTraP2, band interpolation and Boltzmann transport (14 atoms, 3 bands, 809 irreducible k-points): 21 s on 4 vCPUs (AMD EPYC).", "Together these used 45 vCPU-minutes."]}}